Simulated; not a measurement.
{"formula": "MgCu3Au4", "space_group": "Pmma", "property": "relaxed structure and formation energy", "method": {"name": "r²SCAN", "program": "our DFT code", "known_error": "On alloys and other crystals with few anions or none in our tests, it missed measured formation enthalpies by 0.05 eV per atom and volumes by 1.5% on average. Its competing phases and elements may have used any of our builds. Put on one zero, their energies agreed within 0.13 meV per atom in nine of ten, but about one magnetic run in fifty ended in another state."}, "notes": ["A learned potential took the relaxation's first steps, and DFT finished it. No distortion of lower symmetry was looked for, except any that an order of spins or orbitals brings, so the crystal may be unstable against one.", "The values with spin–orbit coupling rest on a further run, with no atom moved. All the others leave it out. In our tests on six compounds, our DFT code and VASP differed by 0.01 eV per atom on average in the coupling's effect on the formation energy.", "The hull is built from a list of measured and predicted phases of these elements, in the same method. Most of those were relaxed by a learned potential and then loosely by DFT, which in a few left the potential's cell as it was.", "In our tests the cohesive energies of 22 transition metals missed by 0.4 eV per atom on average, and a compound carries its elements' errors in proportion.", "The states at the Fermi level are averaged over about 0.1 eV.", "A label such as Cu1 counts that element's sites, in the structure's order.", "The formation energy is relative to hcp Mg, fcc Cu and fcc Au.", "Our list of phases has no other structure of this formula, so none was compared."], "structure": {"cell": {"a": 9.033, "b": 5.775, "c": 4.645}, "sites": [["Mg", "2a", 0, 0, 0], ["Cu", "2b", 0, 0.5, 0], ["Cu", "2e", 0.25, 0, 0.3968], ["Cu", "2f", 0.25, 0.5, 0.3821], ["Au", "4h", 0, 0.2549, 0.5], ["Au", "4k", 0.25, 0.2551, 0.8938]], "relaxed_in": "r²SCAN", "before_relaxation": {"source": "a calculated one from the Alexandria database", "space_group": "Pmma", "cell": {"a": 9.086, "b": 5.973, "c": 4.635}, "sites": [["Mg", "2a", 0, 0, 0], ["Cu", "2b", 0, 0.5, 0], ["Cu", "2e", 0.25, 0, 0.4103], ["Cu", "2f", 0.25, 0.5, 0.3956], ["Au", "4h", 0, 0.255, 0.5], ["Au", "4k", 0.25, 0.2557, 0.9069]]}}, "values": {"formation_energy_eV_per_atom": -0.192, "energy_above_hull_meV_per_atom": 32, "cohesive_energy_eV_per_atom": 3.58, "band_gap_eV": 0.0, "states_at_fermi_level_per_eV_per_atom": 0.29, "unenhanced_sommerfeld_coefficient_mJ_per_K2_per_mol_of_atoms": 0.69, "density_g_per_cm3": 13.74, "volume_Å3_per_atom": 15.15, "magnetic_order": "none", "formation_energy_with_spin_orbit_eV_per_atom": -0.203, "band_gap_with_spin_orbit_eV": 0.0, "states_at_fermi_level_with_spin_orbit_per_eV_per_atom": 0.3, "dimensions_of_bonding": 3, "is_polar": false, "nearest_neighbours_Å": {"Cu–Au": 2.67, "Mg–Au": 2.74}, "neighbours": {"Mg": "8 Au (4 at 2.74 and 4 at 2.75 Å) and 4 Cu (2 at 2.89 and 2 at 2.92 Å) [cuboctahedron]", "Cu1": "8 Au (4 at 2.71 and 4 at 2.72 Å), 2 Cu at 2.87 Å and 2 Mg at 2.89 Å [cuboctahedron]", "Cu2": "8 Au (6 at 2.74 and 2 at 2.76 Å), 2 Cu at 2.89 Å and 2 Mg at 2.92 Å [anticuboctahedron]", "Cu3": "8 Au (2 at 2.67, 4 at 2.72 and 2 at 2.77 Å) and 4 Cu (2 at 2.87 and 2 at 2.89 Å) [anticuboctahedron]", "Au1": "6 Cu (4 at 2.72 and 2 at 2.74 Å), 2 Mg at 2.75 Å and 4 Au (1 at 2.83, 2 at 2.91 and 1 at 2.94 Å) [cuboctahedron]", "Au2": "6 Cu at 2.67 to 2.77 Å, 2 Mg at 2.74 Å and 4 Au (1 at 2.83, 2 at 2.91 and 1 at 2.95 Å) [anticuboctahedron]"}, "lowest_mixture_of_other_formulas": [{"formula": "Cu3Au", "space_group": "Pm-3m", "share_of_atoms": 0.5, "formation_energy_eV_per_atom": -0.041, "structure_is_from": "the Materials Project"}, {"formula": "MgAu3", "space_group": "Cmcm", "share_of_atoms": 0.5, "formation_energy_eV_per_atom": -0.408, "structure_is_from": "the Materials Project"}], "energy_above_that_mixture_meV_per_atom": 32}, "notes_on_the_results": {"notes": ["No lower state came from starting with parallel spins."]}, "run_times": {"relaxation_and_ground_state": ["The learned potential PET-MAD, first guess at the structure, which DFT may not use (16 atoms): 12 s on 4 vCPUs (Intel Xeon).", "Our DFT code, r²SCAN single point, 4 runs (16 atoms): from 17 s to 62 s (both of those: 120 k-points, spin-polarised, light settings) on 4 vCPUs, summing to 2.3 min.", "Our DFT code, r²SCAN single point (16 atoms, 378 k-points): 45 s on 16 vCPUs (Intel Xeon).", "Our DFT code, r²SCAN relaxation, 2 runs (16 atoms): 29 s (180 k-points, 6 steps) and 2.2 min (378 k-points, 8 steps) on 16 vCPUs (Intel Xeon).", "Our DFT code, r²SCAN single point with band energies (16 atoms, 180 k-points, bands at 170 k-points): 32 s on 16 vCPUs (Intel Xeon).", "Our DFT code, r²SCAN single point with density of states (16 atoms, 108 k-points, 864-point k-mesh for the density of states): 26 s on 16 vCPUs (Intel Xeon).", "Our DFT code, r²SCAN+SOC single point with density of states (16 atoms, 108 k-points, 864-point k-mesh for the density of states): 95 s on 16 vCPUs (Intel Xeon).", "Together these used 1.8 vCPU-hours."]}}